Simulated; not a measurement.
{"formula": "HfZr2Co4As4", "space_group": "Pm", "property": "relaxed structure and formation energy", "method": {"name": "r²SCAN", "program": "dft", "known_error": "On magnetic metals in our tests, it missed measured formation enthalpies by 0.08 eV per atom and volumes by 2% on average. Its competing phases and elements may have used any of our builds. Put on one zero, their energies agreed within 0.13 meV per atom in nine of ten, but about one magnetic run in fifty ended in another state."}, "notes": ["A learned potential took the relaxation's first steps, and DFT finished it. No distortion of lower symmetry was looked for, except any that an order of spins or orbitals brings, so the crystal may be unstable against one.", "The values with spin–orbit coupling rest on a further run, with no atom moved and the spins started along c. All the others leave it out.", "The hull is built from a list of measured and predicted phases of these elements, in the same method. Most of those were relaxed by a learned potential and then loosely by DFT, which in a few left the potential's cell as it was.", "In our tests the cohesive energies of 22 transition metals missed by 0.4 eV per atom on average, and a compound carries its elements' errors in proportion.", "The states at the Fermi level are averaged over about 0.1 eV.", "A label such as Zr1 counts that element's sites, in the structure's order.", "Our list of phases has no other structure of this formula, so none was compared.", "r²SCAN puts the magnetic metals Cr, Fe and Co too low in energy beside many of their compounds, so one that has been made can seem unstable, most of all where that element is among its competing phases. In our tests, the formation energies of CoSb, Co₂P, Zr₂Co, HfCo₂, FeGe, FeSi and Cr₃Si lay about 0.1 to 0.2 eV per atom above measured ones, but those of Pt's alloys with Cr or Fe (CrPt₃, FePt, FePt₃ and Fe₃Pt) lay about as far below.", "r²SCAN can give a metal moments that are too large, or that the real one lacks, and can choose the wrong order."], "caution": "Some of these results are doubtful; see the notes after them.", "values": {"formation_energy_eV_per_atom": -0.665, "energy_above_hull_meV_per_atom": 81, "cohesive_energy_eV_per_atom": 5.04, "band_gap_eV": 0.0, "states_at_fermi_level_per_eV_per_atom": 0.37, "unenhanced_sommerfeld_coefficient_mJ_per_K2_per_mol_of_atoms": 0.88, "density_g_per_cm3": 8.5, "volume_Å3_per_atom": 15.91, "magnetic_order": "antiferromagnetic", "kind_of_order_is_decided_in_this_method": false, "net_moment_μB_per_formula_unit": 0.0, "formation_energy_with_spin_orbit_eV_per_atom": -0.666, "band_gap_with_spin_orbit_eV": 0.0, "states_at_fermi_level_with_spin_orbit_per_eV_per_atom": 0.37, "dimensions_of_bonding": 3, "is_polar": true, "nearest_neighbours_Å": {"Co–As": 2.32, "Hf–As": 2.64, "Zr–Co": 2.71}, "neighbours": {"Hf": "5 As (1 at 2.64, 2 at 2.69 and 2 at 2.76 Å), 6 Co at 2.74 to 3.00 Å and 2 Zr at 3.33 and 3.37 Å [1 more As at 3.69 Å]", "Zr1": "6 Co at 2.71 to 3.02 Å, 5 As (2 at 2.76 and 3 at 2.81 Å), 2 Hf at 3.33 and 3.37 Å and 2 Zr at 3.35 Å [1 more As at 3.54 Å]", "Zr2": "6 Co at 2.73 to 3.12 Å, 5 As (1 at 2.75, 2 at 2.76 and 2 at 2.78 Å) and 2 Zr at 3.35 Å [1 more As at 3.21 Å]", "Co1": "4 As (2 at 2.32, 1 at 2.42 and 1 at 2.45 Å), 3 Zr (1 at 2.71 and 2 at 2.73 Å), 2 Co at 2.74 Å and 1 Hf at 2.93 Å [CoAs₄ tetrahedron, angles 105 to 113°]", "Co2": "4 As (2 at 2.35, 1 at 2.36 and 1 at 2.40 Å), 2 Co at 2.71 Å, 1 Hf at 2.74 Å and 3 Zr (1 at 3.02 and 2 at 3.12 Å) [CoAs₄ tetrahedron, angles 88 to 114°]", "Co3": "4 As (2 at 2.40, 1 at 2.46 and 1 at 2.59 Å), 2 Co at 2.71 Å, 3 Zr (1 at 2.97 and 2 at 3.00 Å) and 2 Hf at 2.99 Å", "Co4": "4 As (2 at 2.42, 1 at 2.43 and 1 at 2.44 Å), 2 Co at 2.74 Å, 3 Zr (1 at 2.75 and 2 at 2.85 Å) and 2 Hf at 3.00 Å [CoAs₄ tetrahedron, angles 104 to 115°]", "As1": "4 Co (1 at 2.36, 2 at 2.40 and 1 at 2.45 Å) and 3 Zr (2 at 2.76 and 1 at 2.81 Å)", "As2": "4 Co (1 at 2.40 and 3 at 2.42 Å), 1 Hf at 2.64 Å and 2 Zr at 2.78 Å", "As3": "4 Co (2 at 2.32, 1 at 2.44 and 1 at 2.59 Å), 2 Hf at 2.69 Å and 2 Zr at 2.81 Å", "As4": "4 Co (2 at 2.35, 1 at 2.43 and 1 at 2.46 Å), 3 Zr (1 at 2.75 and 2 at 2.76 Å) and 2 Hf at 2.76 Å"}, "shortest_distances_of_other_pairs_Å": {"Hf–Hf": 3.87}, "lowest_mixture_of_other_formulas": [{"formula": "ZrCoAs", "space_group": "F-43m", "share_of_atoms": 0.545, "formation_energy_eV_per_atom": -0.89, "structure_is_by_analogy": true}, {"formula": "HfCoAs", "space_group": "F-43m", "share_of_atoms": 0.273, "formation_energy_eV_per_atom": -0.818, "structure_is_from": "Alexandria"}, {"formula": "CoAs2", "space_group": "P2_1/c", "share_of_atoms": 0.136, "formation_energy_eV_per_atom": -0.277, "structure_is_from": "the Materials Project"}, {"formula": "Co", "share_of_atoms": 0.045}], "energy_above_that_mixture_meV_per_atom": 81}, "structure": {"cell": {"a": 6.383, "b": 3.866, "c": 7.099, "beta": 92.22}, "sites": [["Hf", "1a", 0, 0, 0], ["Zr", "1a", 0.4911, 0, 0.8569], ["Zr", "1b", 0.5288, 0.5, 0.4737], ["Co", "1a", 0.3941, 0, 0.2251], ["Co", "1a", 0.8787, 0, 0.6258], ["Co", "1b", 0.1613, 0.5, 0.7186], ["Co", "1b", 0.6671, 0.5, 0.1121], ["As", "1a", 0.2289, 0, 0.5303], ["As", "1a", 0.7668, 0, 0.2998], ["As", "1b", 0.286, 0.5, 0.0699], ["As", "1b", 0.7873, 0.5, 0.7921]], "relaxed_in": "r²SCAN", "before_relaxation": {"source": "a calculated one from the Open Quantum Materials Database", "space_group": "Pm", "cell": {"a": 6.371, "b": 3.852, "c": 7.169, "beta": 91.26}, "sites": [["Hf", "1a", 0, 0, 0], ["Zr", "1a", 0.4879, 0, 0.8572], ["Zr", "1b", 0.5286, 0.5, 0.48], ["Co", "1a", 0.3937, 0, 0.2312], ["Co", "1a", 0.8686, 0, 0.6224], ["Co", "1b", 0.1725, 0.5, 0.736], ["Co", "1b", 0.669, 0.5, 0.1118], ["As", "1a", 0.2191, 0, 0.5355], ["As", "1a", 0.7679, 0, 0.302], ["As", "1b", 0.2829, 0.5, 0.0811], ["As", "1b", 0.7936, 0.5, 0.7915]]}}, "notes_on_the_results": {"notes": ["Through its 5 As, Hf shares edges with 2 Hf, 2 Zr and 6 Co, and corners with 8 Zr and 8 Co. Through its 5 As, Zr1 shares edges with 2 Hf, 4 Zr and 6 Co, and corners with 4 Hf and 8 Co. Through its 5 As, Zr2 shares edges with 4 Zr and 6 Co, and corners with 4 Hf and 8 Co. Through its 4 As, each Co shares edges with 1 to 2 Hf, 3 Zr and 2 Co, and corners with 0 to 3 Hf, 3 to 5 Zr and 8 Co (Co–As–Co 106 to 134°).", "The formation energy is relative to hcp Hf, ω-Zr (lower in r²SCAN than its usual form), ferromagnetic fcc Co (lower in r²SCAN than its usual form) and black As (not its usual form).", "The magnetic order is undecided, since the lowest states are too close to rank with confidence."]}, "run_times": {"relaxation_and_ground_state": ["The learned potential PET-OMat, first guess at the structure, which DFT may not use (11 atoms): 8 s on 4 vCPUs (AMD EPYC).", "r²SCAN single point, 2 runs (11 atoms): 42 s (240 k-points, light settings) and 55 s (48 k-points, spin-polarised) on 4 vCPUs (Intel Xeon).", "r²SCAN single point, 37 runs (spin-polarised): from 17 s (11 atoms, 294 k-points, light settings) to 7.7 min (22 atoms, 147 k-points, light settings) on 16 vCPUs, summing to 64 min.", "r²SCAN relaxation, 3 runs (spin-polarised): from 3.7 min (22 atoms, 120 k-points, 6 steps) to 4.4 min (11 atoms, 216 k-points, 14 steps) on 16 vCPUs (Intel Xeon), summing to 12 min.", "r²SCAN single point, 3 runs (spin-polarised, light settings): from 3.5 min to 7.2 min (both of those: 11 atoms, 240 k-points) on 16 vCPUs, summing to 15 min.", "r²SCAN single point with band energies (22 atoms, 256 k-points, bands at 211 k-points, spin-polarised): 5.9 min on 16 vCPUs (Intel Xeon).", "r²SCAN single point with density of states (22 atoms, 70 k-points, 560-point k-mesh for the density of states, spin-polarised): 3.5 min on 16 vCPUs (Intel Xeon).", "r²SCAN+SOC single point with density of states (22 atoms, 70 k-points, 560-point k-mesh for the density of states): 7.0 min on 16 vCPUs (Intel Xeon).", "Together these used 29 vCPU-hours."]}}